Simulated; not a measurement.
{"formula": "RbMo3Se3", "space_group": "P6_3/m", "property": "band gap", "method": {"name": "HSE06, without phonons or spin–orbit coupling", "program": "dft", "known_error": "In our tests HSE06 closed several narrow gaps, of up to 0.3 eV, and an optical one of 0.75 eV. A zero can also be false where the real crystal has a lower symmetry."}, "notes": ["The calculation keeps the crystal's symmetry, so it could miss a gap that needs orbitals or charges to order, or atoms to pair."], "caution": "The crystal's structure or ground state is in some doubt; see the notes after the results.", "structure": {"cell": {"a": 9.424, "c": 4.493}, "sites": [["Rb", "2c", "1/3", "2/3", 0.25], ["Mo", "6h", 0.0277, 0.1734, 0.25], ["Se", "6h", 0.3471, 0.2907, 0.25]], "relaxed_in": "r²SCAN", "starting_structure": "a calculated one from the Materials Project"}, "values": {"band_gap_eV": 0.0}, "ground_state": {"method": "r²SCAN", "program": "dft", "energy_above_hull_meV_per_atom": 0, "band_gap_eV": 0.0, "magnetic_order": "none"}, "notes_on_the_results": {"notes": ["The bands touch, cross or nearly do, so any gap is under 0.05 eV.", "The band edges aren't followed once the gap has closed, so how far the bands overlap or have crossed is unknown.", "The remaining notes are on the crystal's structure and ground state.", "The ground state's bands, in r²SCAN, touch or overlap only slightly, and that functional can close a real gap."]}, "run_times": {"this_property": ["HSE06 single point with band energies (14 atoms, 54 k-points, bands at 3 k-points): 2.6 min on 16 vCPUs (AMD EPYC).", "HSE06 single point (14 atoms, 54 k-points): 81 s on 16 vCPUs (AMD EPYC).", "Together these used 64 vCPU-minutes."]}}